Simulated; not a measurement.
{"material": "amorphous SiO₂/largely crystalline HfO₂ with an oxide layer of 75% Na and 25% Li", "family": "dipole layers between amorphous silica and largely crystalline hafnia", "design": {"dopant": "Li", "codopant": "Na", "share": 75}, "added_cations_1e14_per_cm2": {"Li": 1.81, "Na": 5.44}, "method": "Learned potentials made this structure. NEP89 quenched the two films, and PET-MAD relaxed them, and then, with every mass set to 25 u, melted the middle of the stack at 5000 K, held it at 3200 K for 4.5 ps, cooled it to 1400 K in 9 ps and then to 100 K, and relaxed it. r²SCAN at 500 eV (PAW, Γ point, dipole correction) then relaxed it for up to 12 steps, towards 0.12 eV/Å. Atoms tagged 0 stayed where the potentials put them, and those tagged 2 moved as one body. The undoped stacks' and crystalline oxides' values were calculated beforehand in the DFT code, with the same PAW files. A threshold shift is the vacuum step of a blank, which is the same stack with a layer of HfO₂, less this stack's.", "check_against_measurements": "This method missed its check: for six elements, differences between mean shifts were 0.32 V off, where 0.25 was allowed and predicting no change gives 0.44. That supports a large change's direction, and not its size. The other quantities are unchecked. No measured shift was compared for Li. No measured shift was compared for Na.", "limits": "There is no silicon channel, gate metal or fixed charge, and the layer was put at the interface by hand. The potentials have no explicit long-range electrostatics. PET-MAD's energies favour large dipoles more than r²SCAN's do, so it probably exaggerates differences between layers. The slab's free faces can set its gap. The melt's height is fixed by an assumed volume for each oxide, which the added thickness mostly repeats.", "note": "This is one small glass. Its step scatters from glass to glass by 0.6 to 1.2 V, depending on the layer, so only the mean of many is a prediction. A state's shares are as the DFT code divides it among the atoms, and another division would give other shares.", "zero_of_the_shifts": "The blank only adds HfO₂ to HfO₂, which should shift nothing, yet its vacuum step lies 0.26 ± 0.05 V from that of the stack with no layer, for an unknown cause. So the zero of these shifts is unsure by about that much, and those from the blank were mostly more negative than the measured ones.", "threshold_shift_of_all_cells_V": {"mean": -1.454, "standard_error": 0.088, "cells": 125, "mean_from_the_stack_with_no_layer": -1.189}, "r2SCAN": {"vacuum_step_hafnia_less_silica_eV": -0.126, "slab_gap_eV": 4.098, "highest_filled_state_shares": {"O": 0.93, "Si": 0.01, "Hf": 0.04, "Na": 0.01, "Li": 0.01}, "lowest_empty_state_shares": {"O": 0.65, "Si": 0.23, "Hf": 0.03, "Na": 0.08, "Li": 0.02}, "threshold_shift_V": -0.977, "largest_force_left_eV_per_angstrom": 0.08, "dopants": {"Li": {"effective_coordination_number": 2.9, "oxygen_bond_angstrom": 1.819, "share_of_its_oxygens_on_Si": 0.5, "share_of_its_oxygens_on_Hf": 0.67}, "Na": {"effective_coordination_number": 4.25, "oxygen_bond_angstrom": 2.45, "share_of_its_oxygens_on_Si": 0.5, "share_of_its_oxygens_on_Hf": 0.71}}, "Si_O_Si_bridges": 41, "oxygens_on_one_Si": 14, "O_O_bonds": 0}, "structure_from_the_learned_potentials": {"cell_angstrom": [10.5, 10.5, 28.0], "elements": "O Si O Si O O Si Si O Si O Si O O O O Si O O O O Si Si O O O Si O O O O O Si O O O O Si O O O O Si O O Si Si Si O O O Si O O Si O O O O O O Si Si O O O O O Si Si Si Si O O O O O Hf O Hf O Hf O O O O Hf O O O Hf O O O Hf Hf O O O O O Hf O O O Hf O O O O O Hf Hf Hf Hf Hf Hf O O Hf O O O O Hf Hf O Hf O O Hf O Hf O O O O Hf Hf Hf O O O O O Na Na Na Li O Na O Na Na O Li", "tags": "110001111000001110101000011001101010100010010100000011001001111111111100121211121111221212211211111221221222122112122122212212122222111122121211111111111111", "positions_angstrom": [[2.495, 0.655, 14.199], [6.947, 3.992, 10.925], [5.775, 4.204, 5.559], [0.482, 7.724, 6.202], [7.397, 4.171, 7.569], [3.033, 3.803, 9.992], [5.559, 0.314, 10.61], [3.879, 0.685, 15.115], [8.48, 4.374, 11.35], [7.151, 4.893, 6.122], [1.87, 5.605, 8.437], [2.647, 4.184, 8.448], [4.549, 8.046, 6.46], [10.038, 4.964, 7.433], [7.045, 2.914, 9.676], [6.251, 5.443, 10.61], [5.884, 6.818, 9.914], [0.224, 9.252, 5.658], [7.202, 7.846, 9.97], [6.677, 8.81, 7.573], [4.768, 1.747, 10.337], [1.114, 0.074, 6.11], [10.056, 5.0, 5.802], [2.691, 8.866, 8.363], [0.391, 0.531, 7.478], [1.833, 6.719, 13.495], [3.3, 2.313, 10.656], [0.072, 7.45, 7.778], [1.223, 1.496, 5.329], [10.21, 5.82, 9.939], [2.059, 1.428, 10.051], [8.544, 4.627, 5.298], [3.324, 8.635, 9.911], [0.797, 4.043, 5.322], [1.201, 3.001, 14.124], [3.434, 2.932, 5.613], [6.804, 10.406, 9.62], [5.918, 7.465, 7.091], [4.088, 4.281, 7.712], [10.306, 6.548, 5.32], [4.873, 1.798, 14.512], [8.363, 1.619, 7.663], [0.286, 5.98, 8.458], [0.266, 3.298, 10.589], [2.669, 10.062, 6.164], [10.022, 4.65, 11.081], [9.507, 0.617, 8.286], [7.537, 9.067, 8.918], [5.611, 6.534, 8.383], [2.092, 7.518, 6.15], [8.942, 9.605, 8.391], [4.738, 3.371, 6.516], [0.686, 1.198, 12.231], [9.925, 0.954, 9.836], [7.131, 2.637, 8.053], [1.788, 3.089, 7.575], [4.792, 9.846, 14.867], [5.706, 2.26, 7.286], [6.842, 6.506, 6.154], [0.34, 5.198, 12.362], [2.997, 2.426, 12.248], [0.573, 1.706, 10.672], [6.085, 6.418, 15.875], [4.396, 7.368, 10.351], [6.149, 3.482, 12.195], [4.31, 9.847, 10.273], [6.076, 0.197, 12.13], [2.119, 8.414, 10.903], [1.831, 1.83, 13.246], [0.174, 6.72, 13.206], [1.808, 2.898, 5.938], [3.081, 8.616, 6.798], [7.266, 5.89, 16.931], [1.958, 8.997, 22.698], [3.886, 4.375, 14.338], [5.458, 8.995, 22.694], [8.118, 2.57, 17.883], [2.021, 4.853, 14.372], [5.569, 5.336, 19.073], [3.709, 2.598, 22.26], [8.544, 5.253, 18.985], [5.046, 9.262, 17.144], [0.166, 2.845, 17.332], [5.577, 2.531, 18.697], [3.711, 4.067, 20.869], [7.211, 4.066, 20.878], [6.817, 4.046, 17.986], [1.967, 6.554, 22.643], [2.229, 5.592, 18.935], [0.208, 4.07, 20.882], [7.208, 2.593, 22.265], [6.359, 5.738, 14.431], [3.378, 8.296, 17.633], [8.958, 6.553, 22.65], [4.004, 6.625, 18.494], [0.25, 1.202, 18.499], [7.409, 2.172, 14.27], [10.143, 0.194, 16.727], [3.354, 3.142, 17.201], [1.962, 3.746, 22.69], [7.213, 1.341, 20.679], [7.566, 6.982, 18.656], [3.717, 6.595, 20.684], [0.201, 1.344, 20.684], [1.54, 5.205, 16.174], [5.461, 5.184, 21.166], [0.206, 9.316, 20.884], [7.212, 6.594, 20.688], [1.924, 2.538, 19.181], [3.707, 9.315, 20.878], [8.957, 3.745, 22.698], [7.1, 1.084, 18.606], [3.66, 1.628, 18.562], [3.71, 7.846, 22.271], [6.584, 0.443, 14.038], [0.208, 7.849, 22.278], [8.959, 5.186, 21.174], [5.243, 0.019, 18.915], [5.46, 1.302, 22.63], [7.209, 7.846, 22.274], [3.708, 1.34, 20.678], [8.98, 8.004, 17.691], [7.211, 9.313, 20.88], [5.46, 6.551, 22.644], [8.646, 9.525, 16.405], [0.207, 2.598, 22.268], [6.95, 10.473, 16.884], [5.46, 10.429, 21.161], [0.211, 6.596, 20.692], [8.957, 8.997, 22.702], [1.957, 10.433, 21.167], [5.456, 3.743, 22.691], [1.708, 3.985, 17.798], [8.103, 9.716, 14.489], [8.942, 0.195, 19.074], [1.871, 0.064, 18.962], [1.957, 1.306, 22.635], [8.957, 10.433, 21.168], [5.881, 3.67, 14.203], [1.962, 5.186, 21.168], [4.647, 6.082, 16.599], [8.955, 1.302, 22.641], [6.076, 3.715, 16.205], [5.754, 7.9, 18.555], [10.045, 7.822, 12.276], [9.664, 5.814, 16.578], [2.699, 8.835, 13.191], [2.552, 6.09, 11.228], [4.28, 4.302, 16.235], [3.732, 0.551, 16.73], [7.985, 7.487, 13.573], [6.307, 8.027, 15.945], [9.425, 2.268, 15.532], [0.938, 8.258, 18.713], [9.859, 6.414, 14.526], [0.324, 8.642, 10.929]]}, "structure_after_r2SCAN": {"cell_angstrom": [10.5, 10.5, 28.0], "elements": "O Si O Si O O Si Si O Si O Si O O O O Si O O O O Si Si O O O Si O O O O O Si O O O O Si O O O O Si O O Si Si Si O O O Si O O Si O O O O O O Si Si O O O O O Si Si Si Si O O O O O Hf O Hf O Hf O O O O Hf O O O Hf O O O Hf Hf O O O O O Hf O O O Hf O O O O O Hf Hf Hf Hf Hf Hf O O Hf O O O O Hf Hf O Hf O O Hf O Hf O O O O Hf Hf Hf O O O O O Na Na Na Li O Na O Na Na O Li", "tags": "110001111000001110101000011001101010100010010100000011001001111111111100121211121111221212211211111221221222122112122122212212122222111122121211111111111111", "positions_angstrom": [[2.276, 0.614, 14.136], [6.934, 3.973, 10.917], [5.775, 4.204, 5.559], [0.482, 7.724, 6.202], [7.397, 4.171, 7.569], [3.036, 3.776, 9.98], [5.56, 0.281, 10.634], [3.657, 0.621, 15.032], [8.471, 4.326, 11.35], [7.151, 4.893, 6.122], [1.87, 5.605, 8.437], [2.647, 4.184, 8.448], [4.549, 8.046, 6.46], [10.038, 4.964, 7.433], [7.038, 2.905, 9.662], [6.272, 5.435, 10.593], [5.882, 6.811, 9.917], [0.224, 9.252, 5.658], [7.194, 7.839, 9.955], [6.677, 8.81, 7.573], [4.748, 1.708, 10.355], [1.114, 0.074, 6.11], [10.056, 5.0, 5.802], [2.691, 8.866, 8.363], [0.391, 0.531, 7.478], [1.688, 6.783, 13.509], [3.274, 2.273, 10.634], [0.072, 7.45, 7.778], [1.223, 1.496, 5.329], [10.18, 5.796, 9.92], [2.034, 1.414, 9.982], [8.544, 4.627, 5.298], [3.329, 8.625, 9.911], [0.797, 4.043, 5.322], [0.995, 2.962, 13.995], [3.434, 2.932, 5.613], [6.827, 10.406, 9.646], [5.918, 7.465, 7.091], [4.088, 4.281, 7.712], [10.306, 6.548, 5.32], [4.678, 1.72, 14.474], [8.363, 1.619, 7.663], [0.286, 5.98, 8.458], [0.283, 3.312, 10.566], [2.669, 10.062, 6.164], [10.002, 4.641, 11.07], [9.507, 0.617, 8.286], [7.537, 9.067, 8.918], [5.611, 6.534, 8.383], [2.092, 7.518, 6.15], [8.942, 9.605, 8.391], [4.738, 3.371, 6.516], [0.594, 1.134, 12.134], [9.886, 0.985, 9.812], [7.131, 2.637, 8.053], [1.788, 3.089, 7.575], [4.499, 9.752, 14.745], [5.706, 2.26, 7.286], [6.842, 6.506, 6.154], [0.299, 5.209, 12.357], [2.9, 2.362, 12.21], [0.559, 1.717, 10.613], [5.79, 6.337, 15.74], [4.386, 7.341, 10.355], [6.088, 3.436, 12.134], [4.351, 9.816, 10.181], [5.998, 0.112, 12.168], [2.137, 8.442, 10.924], [1.69, 1.793, 13.171], [0.05, 6.785, 13.16], [1.808, 2.898, 5.938], [3.081, 8.616, 6.798], [6.968, 5.829, 16.808], [1.634, 8.899, 22.534], [3.665, 4.302, 14.19], [5.134, 8.897, 22.53], [7.852, 2.492, 17.829], [1.811, 4.832, 14.233], [5.251, 5.251, 18.916], [3.385, 2.5, 22.096], [8.234, 5.176, 18.838], [4.731, 9.159, 17.005], [-0.14, 2.803, 17.164], [5.272, 2.458, 18.551], [3.387, 3.969, 20.705], [6.886, 3.968, 20.714], [6.559, 3.978, 17.895], [1.643, 6.456, 22.478], [1.918, 5.505, 18.768], [-0.116, 3.972, 20.717], [6.884, 2.495, 22.1], [6.112, 5.66, 14.302], [3.065, 8.195, 17.466], [8.634, 6.455, 22.485], [3.688, 6.528, 18.339], [-0.052, 1.17, 18.354], [7.225, 2.083, 14.24], [9.993, 0.147, 16.584], [3.049, 3.03, 17.026], [1.638, 3.648, 22.526], [6.888, 1.243, 20.514], [7.268, 6.916, 18.516], [3.392, 6.497, 20.52], [-0.124, 1.246, 20.519], [1.27, 5.14, 16.014], [5.137, 5.086, 21.002], [-0.118, 9.218, 20.72], [6.887, 6.496, 20.523], [1.612, 2.474, 19.024], [3.383, 9.217, 20.713], [8.632, 3.646, 22.534], [6.767, 1.013, 18.442], [3.356, 1.553, 18.422], [3.386, 7.748, 22.106], [6.429, 0.343, 14.129], [-0.116, 7.751, 22.113], [8.634, 5.087, 21.01], [4.944, -0.078, 18.762], [5.135, 1.203, 22.466], [6.884, 7.748, 22.11], [3.383, 1.242, 20.514], [8.717, 7.921, 17.575], [6.886, 9.215, 20.715], [5.136, 6.453, 22.479], [8.444, 9.533, 16.419], [-0.117, 2.499, 22.104], [6.639, 10.472, 16.641], [5.135, 10.331, 20.997], [-0.114, 6.498, 20.528], [8.632, 8.899, 22.538], [1.633, 10.335, 21.002], [5.132, 3.645, 22.526], [1.42, 3.903, 17.622], [7.984, 9.637, 14.485], [8.6, 0.05, 18.838], [1.553, -0.005, 18.812], [1.632, 1.207, 22.47], [8.632, 10.335, 21.003], [5.678, 3.584, 14.125], [1.637, 5.088, 21.004], [4.346, 5.984, 16.445], [8.63, 1.204, 22.477], [5.832, 3.654, 16.1], [5.452, 7.811, 18.399], [9.96, 7.838, 12.157], [9.387, 5.746, 16.436], [2.759, 8.765, 13.303], [2.577, 6.156, 11.312], [4.029, 4.185, 16.112], [3.466, 0.45, 16.63], [7.8, 7.48, 13.531], [5.978, 7.948, 15.785], [9.373, 2.168, 15.241], [0.656, 8.213, 18.505], [9.652, 6.457, 14.413], [0.364, 8.84, 11.031]]}, "run_times": ["melt and quench of 2 cells with the learned potential PET-MAD, 64 runs (156 atoms): 2,071 to 7,393 s each on 4 vCPUs (AMD EPYC, Intel Xeon).", "r²SCAN relaxation, 126 runs (156 atoms): 105 to 1,042 s each on 16 vCPUs (AMD EPYC, Intel Xeon).", "HSE06 single point, 4 runs (156 atoms): 309 to 415 s each on 16 vCPUs (AMD EPYC)."]}